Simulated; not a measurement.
{"formula": "Rh3SBr7", "space_group": "P3m1", "property": "electric field gradients and quadrupole couplings", "method": {"name": "r²SCAN+rVV10", "program": "dft", "known_error": "In our tests on 74 crystals, 83 quadrupole couplings of various elements lay typically 10% from the measured ones, and within 25% four times in five, though small ones can be far off."}, "notes": ["The gradients are for atoms at rest. Vzz is the tensor's principal value of largest size. A coupling is the size of eQVzz/h, for the isotope's tabulated quadrupole moment Q (Stone, IAEA, INDC(NDS)-0833, 2021). A site's number counts its element's sites in the structure's order.", "The remaining notes are on the crystal's structure and ground state.", "In our tests on compounds of Rh, Ir, Pd, Pt or Au with oxygen or a halogen, the gap in r²SCAN+rVV10 was typically 30 to 50% narrower than HSE06's, which may itself be too wide."], "values": {"sites": {"Rh": {"Vzz_1e21_V_per_m2": -0.94, "asymmetry": 0.42}, "S": {"Vzz_1e21_V_per_m2": -7.62, "asymmetry": 0.0, "isotope": "33S", "quadrupole_coupling_size_MHz": 12.8, "highest_NQR_line_MHz": 6.39}, "Br1": {"Vzz_1e21_V_per_m2": -2.83, "asymmetry": 0.0, "Vzz_axis": "along c", "isotope": "79Br", "quadrupole_coupling_size_MHz": 21.1, "highest_NQR_line_MHz": 10.5}, "Br2": {"Vzz_1e21_V_per_m2": -46.1, "asymmetry": 0.35, "Vzz_axis": "at 90° to its shortest bond (to Rh)", "isotope": "79Br", "quadrupole_coupling_size_MHz": 344, "highest_NQR_line_MHz": 175}, "Br3": {"Vzz_1e21_V_per_m2": -46.6, "asymmetry": 0.04, "Vzz_axis": "at 90° to its shortest bond (to Rh)", "isotope": "79Br", "quadrupole_coupling_size_MHz": 348, "highest_NQR_line_MHz": 174}}}, "structure": {"cell": {"a": 7.21, "c": 5.887}, "sites": [["Rh", "3d", 0.1613, 0.8387, 0], ["S", "1a", 0, 0, 0.1906], ["Br", "1b", "1/3", "2/3", 0.7544], ["Br", "3d", 0.497, 0.503, 0.2336], ["Br", "3d", 0.8382, 0.1618, 0.7535]], "relaxed_in": "r²SCAN+rVV10", "starting_structure": "a calculated one, made by putting other elements into a structure from the Materials Project or the Crystallography Open Database and relaxing it with the learned potential PET-OMat"}, "ground_state": {"method": "r²SCAN+rVV10", "program": "dft", "energy_above_hull_meV_per_atom": 25, "magnetic_order": "none"}, "notes_on_the_results": {"notes": ["By Löwdin's projections, Br1's p orbital along the axis of Vzz holds 1.76 electrons, and the two across it 1.74 each on average; Br2's p orbital along the axis of Vzz holds 1.98 electrons, and the two across it 1.62 each on average; Br3's p orbital along the axis of Vzz holds 1.98 electrons, and the two across it 1.61 each on average. These counts move charge from anions to cations, so they compare only between sites with like neighbours, and to about 0.03 electron. In our tests such counts followed large changes of a gradient, but not always those of about 10%."]}, "run_times": {"this_property": ["r²SCAN+rVV10 single point with electric field gradients (11 atoms, 175 k-points): 30 s on 4 vCPUs (Intel Xeon).", "r²SCAN+rVV10 single point (11 atoms, 175 k-points): 37 s on 4 vCPUs (Intel Xeon).", "Together these used 4.5 vCPU-minutes."]}}